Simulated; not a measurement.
{"formula": "LaCrIrO6", "space_group": "P-31c", "property": "magnetic ordering temperature, exchange couplings and magnons", "method": {"name": "r²SCAN linear response, with a classical Monte Carlo", "program": "The DFT code and UppASD 6.0.2"}, "notes": ["The spins are turned slightly, with all the electrons free to relax, and the energy is mapped on E = −Σ J e·e over pairs of unit vectors, so a positive J favours parallel spins.", "The magnons are from linear spin-wave theory without anisotropy.", "The response leaves out the U with which the crystal was relaxed.", "The Curie–Weiss temperature is much rougher than an ordering temperature, and can have the wrong sign where couplings compete.", "A coupling's neighbours are the number of such pairs that an atom of its first site has, on average.", "With the same couplings, quantum spins S would have mean-field and Curie–Weiss temperatures (S + 1)/S times as large as these classical ones.", "The values leave out spin–orbit coupling.", "The remaining notes are on the crystal's structure and ground state.", "The magnetic orders were compared without spin–orbit coupling, which is strong on Ir, and can change which is lowest.", "r²SCAN+U can choose the wrong magnetic order, or give one to a crystal that really has none."], "caution": "Some of these results are doubtful; see the notes after them.", "values": {"neel_temperature_K": 266, "mean_field_temperature_K": 641, "curie_weiss_temperature_K": -765, "model_keeps_the_order": true, "magnon_bandwidth_meV": 145, "fastest_magnon_speed_km_per_s": 44, "slowest_magnon_speed_km_per_s": 6.9, "mean_spins_with_what_they_induce_μB": {"Cr": 2.34, "Ir": 2.31}, "chief_couplings": [{"pair": "Cr–Ir", "distance_Å": 2.97, "neighbours": 3, "spins": "opposed", "J_meV": -56.8}, {"pair": "Cr–Ir", "distance_Å": 5.94, "neighbours": 3, "spins": "opposed", "J_meV": -2.6}, {"pair": "Cr–Ir", "distance_Å": 7.28, "neighbours": 6, "spins": "parallel", "J_meV": -0.27}, {"pair": "Cr–Ir", "distance_Å": 7.28, "neighbours": 6, "spins": "parallel", "J_meV": 0.2}, {"pair": "Cr–Cr", "distance_Å": 5.15, "neighbours": 6, "spins": "parallel", "J_meV": -2.6}, {"pair": "Ir–Ir", "distance_Å": 5.15, "neighbours": 6, "spins": "parallel", "J_meV": -1.9}]}, "structure": {"cell": {"a": 5.145, "c": 10.314}, "sites": [["La", "2b", 0, 0, 0], ["Cr", "2c", "1/3", "2/3", 0.25], ["Ir", "2d", "2/3", "1/3", 0.25], ["O", "12i", 0.0024, 0.3732, 0.6466]], "relaxed_in": "r²SCAN+U (U = 1 eV on Cr)", "starting_structure": "a calculated one from the Open Quantum Materials Database"}, "ground_state": {"method": "r²SCAN+U", "program": "dft", "energy_above_hull_meV_per_atom": null, "magnetic_order": "antiferromagnetic"}, "notes_on_the_results": {"notes": ["In this calculation it is an insulator, with a gap of 0.40 eV. That is judged on a k-mesh, between whose points so narrow a gap may close. The moment on O (0.16 μB) counts as induced, and not as a spin. Induced moments are by Hirshfeld's partitioning.", "All of one atom's couplings add up to: Cr +159, Ir +172 meV. In such a sum each counts as positive where it favours this order. The model fades them out between 7 and 14 Å, and each sum is of the faded ones, though the chief couplings are given whole. In the model, parallel spins lie 182 meV per spin above this order, with the structure held.", "In the model this order is stable against every small turn, so no spiral, canting or other order lies lower.", "In one direction its order has next to no stiffness, since its layers or chains are hardly coupled or since couplings cancel, and a lone layer or chain of such spins never quite orders. So the Monte Carlo's figure is only an estimate: the temperature at which the order spreads across the finite sample that was simulated, or across one of its layers. Whether and where the real crystal orders would depend on its anisotropy and on quantum fluctuations, which are left out.", "The response is on a k-mesh of 196 points, with a smearing of 0.05 eV.", "Moments on 4d and 5d elements, here Ir, often shrink when they're turned far, which this model leaves out.", "For Cr, Mn, Fe and Ni, r²SCAN's couplings are usually too strong (judging by Alaei et al., arXiv:2504.15764). Classical spins order too low, which partly hides that in the temperature.", "The remaining notes are on the crystal's structure and ground state.", "The energy above the hull isn't given, since it didn't pass our checks.", "The crystal has moments on Ir, which has no U, and in our tests on such compounds the gap in r²SCAN+U was typically a third of HSE06's."]}, "run_times": {"this_property": ["r²SCAN single point (18 atoms, 75 k-points, spin-polarised, light settings): 18 s on 4 vCPUs (AMD EPYC).", "r²SCAN single point with exchange couplings (18 atoms, 196 k-points, spin-polarised): 10 min on 16 vCPUs (Intel Xeon).", "UppASD, classical Heisenberg Monte Carlo temperature scan with the model's ground state and spin waves (4 spins and 398 couplings per cell, supercells of some thousands of spins): 8.2 min on 2 vCPUs (AMD EPYC).", "Together these used 3.1 vCPU-hours."]}}